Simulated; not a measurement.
{"title": "Co-reactant's ligand exchange, on α-cristobalite SiO₂(101) with 4.9 single silanols per nm²: first SiHCl₃ binds at O–H and loses Cl as HCl; and in this step H₂O replaces the grafted group's Cl with OH, releasing HCl", "sort": "co-reactant's ligand exchange", "process": "Steps of this sort occur in a co-reactant's half-cycle of atomic layer deposition. These molecules and this surface are one of many combinations that were calculated for comparison, and need not be a working process.", "equation": "O–SiHCl₂* + H₂O → O–SiHCl(OH)* + HCl", "notation": "A star marks what is bound to the surface. The atoms before a grafted atom count the surface's hydrogens that its ligands have taken, and it may be bonded to more.", "surface": "α-cristobalite SiO₂(101) with 4.9 single silanols per nm², carrying the product of O–H* + SiHCl₃ → O–SiHCl₂* + HCl. Its Si atom is bonded to one O of the face's own", "molecules": ["SiHCl₃, trichlorosilane (TCS)", "H₂O, water", "HCl, hydrogen chloride"], "series": [{"series": "on several surfaces: first SiHCl₃ binds at X–H and loses Cl as HCl; and in this step H₂O replaces the grafted group's Cl with OH, releasing HCl", "what_changes": "the surface", "here": "α-cristobalite SiO₂(101) with 4.9 single silanols per nm²"}, {"series": "on α-cristobalite SiO₂(101) with 4.9 single silanols per nm²: first SiHL₃ binds at O–H and loses L as HL; and in this step H₂O replaces the grafted group's L with OH, releasing HL", "what_changes": "the ligand L", "here": "Cl"}, {"series": "on α-cristobalite SiO₂(101) with 4.9 single silanols per nm²: first a precursor of Si binds at O–H and loses Cl as HCl; and in this step H₂O replaces the grafted group's Cl with OH, releasing HCl", "what_changes": "the rest of the precursor", "here": "SiHCl₃"}, {"series": "on α-cristobalite SiO₂(101) with 4.9 single silanols per nm²: first SiHCl₃ binds at O–H and loses Cl as HCl; and in this step H₂O replaces the grafted group's L with OH, releasing HL", "what_changes": "which ligand L reacts", "here": "Cl"}, {"series": "on α-cristobalite SiO₂(101) with 4.9 single silanols per nm²: first SiHCl₃ binds at O–H and loses Cl as HCl; and in this step HY replaces the grafted group's Cl with Y, releasing HCl", "what_changes": "the molecule HY", "here": "H₂O"}, {"series": "on α-cristobalite SiO₂(101) with 4.9 single silanols per nm²: first SiHCl₃ binds at O–H and loses Cl as HCl; and in this step H₂O replaces the grafted group's Cl with OH, releasing HCl, with or without a helper, whose own adsorption counts in energies from the gas", "what_changes": "the helping molecule", "here": "none"}, {"series": "on α-cristobalite SiO₂(101) with 4.9 single silanols per nm²: H₂O replaces one Cl of grafted SiHCl₃ after another", "what_changes": "the number of ligands already replaced", "here": 0}], "method": {"slab": "The slab was cut from the bulk crystal, with two sheets of tetrahedra. Its lowest layers are held at the bulk's places, and their cut bonds are capped with H. Its top was annealed with the learned potential PET-MAD-S 1.6, and r²SCAN+rVV10 then chose among several forms. The cell has r²SCAN+rVV10's own lattice constants. For this record DFT relaxed all but the 40 held atoms of the slab's 115 (Si₃₃H₁₆O₆₄Cl₂), in a periodic cell of 12.86 by 12.86 Å at 99° (1.63 nm²) that is 25 Å high.", "dft": "Plane-wave PAW DFT in our DFT code, with a cutoff of 540 eV (around which the plane waves fade out), the Γ point alone, Gaussian smearing of 0.01 eV and a dipole correction. Each gas is one molecule in a box, at the same cutoff. Structures were converged on r²SCAN+rVV10's own forces, to 0.03 eV/Å unless a doubt says otherwise, by our optimiser, in which a learned potential only chooses the next point. Each energy is then a single point with a search for lower electronic states, magnetic ones included. The values in HSE06-D3(BJ), rev-vdW-DF2, RPBE and ωB97M-V are such single points on r²SCAN+rVV10's structures, and not those methods' own minima or saddles. RPBE has no dispersion term, so can put a state that dispersion binds, as it does a large adsorbed molecule, far too high.", "search": "Paths were searched with the potential PET-MAD (PET-MAD-S 1.6, learned from r²SCAN without spin), with D3(BJ) added. From 6 choices of reacting atoms it relaxed 202 poses with the bonds half made, tried to climb from 35 of them to saddles, and drove the bonds from 20 other starts, and found 37 paths, repeats included. The choices were of these sorts: at the grafted Si, with the molecule's hydrogen going straight to the Cl; at the grafted Si, with the molecule's proton passed on by an OH bonded to one Si. A second learned potential made 178 further searches for saddles and relaxed 200 poses of the adsorbed gas. The path that is given began as the second potential's proposal. 4 of the lowest paths were then tried in DFT. The record gives one that runs downhill from the gas if there is one, and otherwise the lowest, preferring those without side reactions. Each saddle has a negative curvature in DFT, and was followed down on both sides. A lower path, or another reaction altogether, may exist. Any barrier between the gas and the path's start wasn't searched for in DFT.", "clusters": "A value “on a cluster” is the slab's in ωB97M-V, plus the named method's less ωB97M-V's on H8Cl2O3Si2, which is cut from each structure around the reacting atoms, with H on its 4 cut bonds. A gas is its own cluster. Those runs are our DFT code's, all-electron and scalar-relativistic, with the functionals in x2c-TZVPPall with added diffuse functions, and with no counterpoise correction. CCSD(T) is on restricted Hartree–Fock orbitals, with a frozen core and frozen natural orbitals, in x2c-TZVPPall, and MP2 adds the step to x2c-QZVPPall with diffuse functions, without extrapolating. Whatever the cluster leaves out, such as most of a molecule's binding by dispersion, stays the hybrid's. As a test of the cut, the change from r²SCAN+rVV10 to ωB97M-V in the barrier differs by 0.05 eV between cluster and slab, or 11% of that value.", "zero_point_terms": "They are harmonic, from the vibrations of 11 atoms at and around the reacting bonds, with all the others held. Each is for r²SCAN+rVV10's own states, and needn't suit a method whose value is between others.", "warnings": "The optimiser's points go through the program's interface for dynamics, which can warn of a trajectory's energy whenever the search jumps to an unrelated structure. A real change of electronic state at a given structure shows against its single point, and is then listed as a doubt."}, "known_errors": ["This sort of step missed our check against measurements. Against 4 measured apparent activation energies, of silanes with silica's OH and of water with Al–CH₃, with zero-point terms added, r²SCAN+rVV10 was off by 0.27 eV on average (31% of their mean size), and too low in 2. On the same structures the error was 0.26 eV (30%) in HSE06-D3(BJ), 0.28 eV (33%) in rev-vdW-DF2, 0.48 eV (56%) in RPBE. Of 5 differences over 0.3 eV between those cases, r²SCAN+rVV10 had the right sign in 3, and was off by 0.45 eV (55%) on average. One reference was measured in supercritical CO₂, and one is our slope through two measured rates. No barrier of a metal precursor, or on a nitride, was checked. As a rough test of energies, one molecule's ligand exchanges in r²SCAN+rVV10 released this share of a whole cycle's measured heat, which includes the film's condensation: 72% for Al₂O₃.", "In 97 random steps of this kind, searched with one potential, a second search with twice the tries found a path more than 0.1 eV lower, or one with no barrier, in 16, where barriers averaged 0.9 eV. Three slower ones hadn't ended, and neither search can find a mechanism that wasn't among its routes.", "On our structures, mostly of non-metals, VASP's single points repeated 133 of r²SCAN+rVV10's barriers to 0.008 eV on average (1% of their mean size), and 159 reaction energies to 0.012 eV (1%). A finer k-mesh moved such values by under 0.01 eV on average (under 1%), and by 0.17 eV at most.", "Energies are electronic ones, extrapolated to no smearing, with no zero-point, thermal or entropy terms and no spin–orbit coupling. They hold for this slab and coverage, and the slab's size wasn't varied for this case."], "reacting_bonds": {"site_and_mechanism": "at the grafted Si, with the molecule's proton passed on by an OH bonded to one Si", "bonds_to_form": ["Si112–O116", "H117–O98", "H102–Cl114"], "bonds_to_break": ["O116–H117", "O98–H102", "Si112–Cl114"]}, "outcome": "One saddle was found on the path.", "values": [{"quantity": "barrier", "definition": "The energy of the saddle less that of the adsorbed complex. The path itself starts 0.07 eV above the latter, and no barrier between those two was calculated.", "eV": {"r²SCAN+rVV10": 0.48, "CCSD(T) on a cluster": 0.5, "HSE06-D3(BJ)": 0.54, "rev-vdW-DF2": 0.52, "RPBE": 0.56, "ωB97M-V": 0.44}, "agreement": "The slab's 4 methods with dispersion span 0.10 eV, or 21% of r²SCAN+rVV10's value.", "zero_point_term_to_add_eV": {"r²SCAN+rVV10": 0.0}}, {"quantity": "saddle's energy from the gas", "definition": "The energy of the saddle less that of the reactants apart. It's negative where the saddle lies below the gas's level.", "eV": {"r²SCAN+rVV10": -0.19, "CCSD(T) on a cluster": -0.09, "HSE06-D3(BJ)": -0.12, "rev-vdW-DF2": -0.12, "RPBE": 0.2, "ωB97M-V": -0.15}, "agreement": "The slab's 4 methods with dispersion agree on the sign, and span 0.07 eV, or 37% of r²SCAN+rVV10's value. RPBE, without dispersion, has the opposite sign to r²SCAN+rVV10.", "zero_point_term_to_add_eV": {"r²SCAN+rVV10": 0.12}}, {"quantity": "reverse barrier", "definition": "The energy of the saddle less that of the path's end.", "eV": {"r²SCAN+rVV10": 0.56, "CCSD(T) on a cluster": 0.58, "HSE06-D3(BJ)": 0.58, "rev-vdW-DF2": 0.58, "RPBE": 0.44, "ωB97M-V": 0.5}, "agreement": "The slab's 4 methods with dispersion span 0.08 eV, or 14% of r²SCAN+rVV10's value.", "zero_point_term_to_add_eV": {"r²SCAN+rVV10": 0.07}}, {"quantity": "adsorption energy", "definition": "The energy of the adsorbed complex less that of the reactants apart. It's negative where the gas binds, before it reacts. Only places near the reacting sites were searched.", "eV": {"r²SCAN+rVV10": -0.67, "CCSD(T) on a cluster": -0.59, "HSE06-D3(BJ)": -0.67, "rev-vdW-DF2": -0.63, "RPBE": -0.36, "ωB97M-V": -0.59}, "agreement": "The slab's 4 methods with dispersion agree on the sign, and span 0.08 eV, or 12% of r²SCAN+rVV10's value. RPBE, without dispersion, has the same sign as r²SCAN+rVV10.", "zero_point_term_to_add_eV": {"r²SCAN+rVV10": 0.12}}, {"quantity": "reaction energy", "definition": "The energy of the products apart less that of the reactants apart. It's negative where the step releases energy. The surface after was relaxed from this path's end, and may not be in its lowest form.", "eV": {"r²SCAN+rVV10": -0.41, "CCSD(T) on a cluster": -0.41, "HSE06-D3(BJ)": -0.33, "rev-vdW-DF2": -0.36, "RPBE": -0.21, "ωB97M-V": -0.39}, "agreement": "The slab's 4 methods with dispersion agree on the sign, and span 0.08 eV, or 20% of r²SCAN+rVV10's value. RPBE, without dispersion, has the same sign as r²SCAN+rVV10.", "zero_point_term_to_add_eV": {"r²SCAN+rVV10": -0.02}}, {"quantity": "reaction energy before anything leaves", "definition": "The energy of the path's end less that of the reactants apart.", "eV": {"r²SCAN+rVV10": -0.76, "CCSD(T) on a cluster": -0.67, "HSE06-D3(BJ)": -0.7, "rev-vdW-DF2": -0.69, "RPBE": -0.24, "ωB97M-V": -0.65}, "agreement": "The slab's 4 methods with dispersion agree on the sign, and span 0.11 eV, or 14% of r²SCAN+rVV10's value. RPBE, without dispersion, has the same sign as r²SCAN+rVV10.", "zero_point_term_to_add_eV": {"r²SCAN+rVV10": 0.05}}, {"quantity": "desorption energy of what leaves", "definition": "The energy of the products apart less that of the path's end. It includes the surface's relaxation afterwards, and no barrier to it was searched for.", "eV": {"r²SCAN+rVV10": 0.35, "CCSD(T) on a cluster": 0.26, "HSE06-D3(BJ)": 0.37, "rev-vdW-DF2": 0.33, "RPBE": 0.03, "ωB97M-V": 0.27}, "agreement": "The slab's 4 methods with dispersion agree on the sign, and span 0.10 eV, or 29% of r²SCAN+rVV10's value.", "zero_point_term_to_add_eV": {"r²SCAN+rVV10": -0.06}}], "rate_constants": {"about": "log₁₀ of rates in s⁻¹ over one saddle at one site, by harmonic transition-state theory. Each takes its method's energies, and r²SCAN+rVV10's quantum vibrations of the atoms that the zero-point terms cover, with those under 50 cm⁻¹ raised to that. The spread is that of the methods with dispersion. It isn't the whole error, since tunnelling, other paths, anharmonic motion and the other atoms' entropy are left out. None is given where a barrier is too low for the theory, or from a molecule that the method binds by under 3kT. They haven't been checked against measurements, and aren't rates of growth or etching.", "tables": [{"of": "From the gas over the saddle. It's for a free site and an ideal gas at 1 Torr, and holds while adsorbed molecules mostly desorb again. None is given where they would mostly fill the site.", "rates": [{"celsius": 100, "log10_per_second": {"r²SCAN+rVV10": 3.1, "CCSD(T) on a cluster": 1.8, "HSE06-D3(BJ)": 2.2, "rev-vdW-DF2": 2.1, "RPBE": -2.1, "ωB97M-V": 2.6}, "spread_in_decades": 1.3}, {"celsius": 200, "log10_per_second": {"r²SCAN+rVV10": 2.8, "CCSD(T) on a cluster": 1.8, "HSE06-D3(BJ)": 2.1, "rev-vdW-DF2": 2.0, "RPBE": -1.3, "ωB97M-V": 2.4}, "spread_in_decades": 1.0}, {"celsius": 300, "log10_per_second": {"r²SCAN+rVV10": 2.7, "CCSD(T) on a cluster": 1.8, "HSE06-D3(BJ)": 2.0, "rev-vdW-DF2": 2.0, "RPBE": -0.8, "ωB97M-V": 2.3}, "spread_in_decades": 0.9}, {"celsius": 400, "log10_per_second": {"r²SCAN+rVV10": 2.6, "CCSD(T) on a cluster": 1.8, "HSE06-D3(BJ)": 2.0, "rev-vdW-DF2": 2.0, "RPBE": -0.3, "ωB97M-V": 2.2}, "spread_in_decades": 0.8}]}, {"of": "From the adsorbed complex over the saddle. The molecule can desorb instead, so this doesn't rank gases by how readily they react.", "rates": [{"celsius": 100, "log10_per_second": {"r²SCAN+rVV10": 6.0, "CCSD(T) on a cluster": 5.7, "HSE06-D3(BJ)": 5.1, "rev-vdW-DF2": 5.5, "RPBE": 4.9, "ωB97M-V": 6.5}, "spread_in_decades": 1.4}, {"celsius": 200, "log10_per_second": {"r²SCAN+rVV10": 7.4, "CCSD(T) on a cluster": 7.1, "HSE06-D3(BJ)": 6.6, "rev-vdW-DF2": 6.9, "RPBE": 6.5, "ωB97M-V": 7.7}, "spread_in_decades": 1.1}, {"celsius": 300, "log10_per_second": {"r²SCAN+rVV10": 8.3, "CCSD(T) on a cluster": 8.1, "HSE06-D3(BJ)": 7.7, "rev-vdW-DF2": 7.9, "RPBE": 7.6, "ωB97M-V": 8.6}, "spread_in_decades": 0.9}, {"celsius": 400, "log10_per_second": {"r²SCAN+rVV10": 8.9, "CCSD(T) on a cluster": 8.7, "HSE06-D3(BJ)": 8.4, "rev-vdW-DF2": 8.6, "RPBE": 8.3, "ωB97M-V": 9.1}, "spread_in_decades": 0.7}]}, {"of": "Backwards from the path's end over the saddle. The molecule can desorb instead, so this doesn't rank gases by how readily they react.", "rates": [{"celsius": 100, "log10_per_second": {"r²SCAN+rVV10": 4.1, "CCSD(T) on a cluster": 3.9, "HSE06-D3(BJ)": 3.9, "rev-vdW-DF2": 3.9, "RPBE": null, "ωB97M-V": 4.9}, "spread_in_decades": 1.0}, {"celsius": 200, "log10_per_second": {"r²SCAN+rVV10": 6.0, "CCSD(T) on a cluster": 5.8, "HSE06-D3(BJ)": 5.8, "rev-vdW-DF2": 5.8, "RPBE": null, "ωB97M-V": 6.6}, "spread_in_decades": 0.8}, {"celsius": 300, "log10_per_second": {"r²SCAN+rVV10": 7.2, "CCSD(T) on a cluster": 7.1, "HSE06-D3(BJ)": 7.1, "rev-vdW-DF2": 7.1, "RPBE": null, "ωB97M-V": 7.7}, "spread_in_decades": 0.6}, {"celsius": 400, "log10_per_second": {"r²SCAN+rVV10": 8.1, "CCSD(T) on a cluster": 8.0, "HSE06-D3(BJ)": 8.0, "rev-vdW-DF2": 8.0, "RPBE": null, "ωB97M-V": 8.5}, "spread_in_decades": 0.5}]}]}, "notes": ["O98–H102, Si112–Cl114 and O116–H117 parted between intermediate 2 and the path's end, along a rough scan that rose by 0.02 eV at most and stayed below the highest saddle.", "Where two minima follow each other on the path, the saddle between them wasn't located. They can differ in conformation or in bonding.", "A separate search over sites and conformers found no product of this equation alone that lies more than 0.05 eV below this path's."], "states": {"about": "All of these are r²SCAN+rVV10's, unless a key names another method. An atom's number is its place in the cell, and a bonded neighbour is any atom within about 1.3 times the sum of the covalent radii, which at a saddle can be a mere contact. Energies count from the surface before the step, with any arriving gas far away. An imaginary wavenumber is from DFT's curvature along a direction that the optimiser's model gave, so its size is a lower limit. Stiff vibrations are the harmonic ones above 1300 cm⁻¹, of the atoms around the reacting bonds alone. A slab's gap and edges are those of the whole thin slab at its k-points, surface states and underside included, so they aren't the material's own. Where a molecule has no bound empty level, its LUMO is a state of its box. The dipole is the whole cell's, and is positive where its positive end is on top.", "in_order": [{"state": "the surface before the step", "is": "a minimum", "lengths_Å": {"H102–Cl114": 3.56, "O98–H102": 0.96, "Si112–Cl114": 2.05}, "stiff_vibrations_per_cm": [2314, 3790], "bonded_neighbours_Å": {"O98": "H102 0.96, Si74 1.63", "H102": "O98 0.96", "Si112": "H113 1.46, O105 1.60, Cl115 2.04, Cl114 2.05", "Cl114": "Si112 2.05"}, "bader_charges_e": {"O98": -1.46, "H102": 0.62, "Si112": 3.07, "Cl114": -0.78}, "gap_eV": {"r²SCAN+rVV10": 6.72, "HSE06-D3(BJ)": 7.81}, "band_edges_from_the_vacuum_eV": {"r²SCAN+rVV10": {"highest_filled": -8.09, "lowest_empty": -1.38}, "HSE06-D3(BJ)": {"highest_filled": -9.0, "lowest_empty": -1.19}}, "dipole_e_Å": 0.06}, {"state": "the arriving gas", "is": "a molecule of H₂O", "lengths_Å": {"O116–H117": 0.96}, "stiff_vibrations_per_cm": [1642, 3811, 3913], "bonded_neighbours_Å": {"O116": "H117 0.96, H118 0.96", "H117": "O116 0.96"}, "bader_charges_e": {"O116": -1.13, "H117": 0.57}, "homo_lumo_gap_eV": {"r²SCAN+rVV10": 7.22, "HSE06-D3(BJ)": 7.97}}, {"state": "the adsorbed complex", "is": "a minimum off the path, the lowest that was found with the gas whole, which may lie at another site", "energy_eV": -0.67, "lengths_Å": {"O116–H117": 0.97, "O116–H104": 1.64, "H117–O106": 1.82}, "stiff_vibrations_per_cm": [1676, 2320, 3591, 3731, 3749], "bonded_neighbours_Å": {"H104": "O100 1.00", "O106": "H109 0.96, Si82 1.63", "O116": "H118 0.97, H117 0.97", "H117": "O116 0.97"}, "bader_charges_e": {"H104": 0.66, "O106": -1.44, "O116": -1.2, "H117": 0.62, "sum over the atoms from the gas": 0.02}, "gap_eV": {"r²SCAN+rVV10": 6.37, "HSE06-D3(BJ)": 7.54}, "dipole_e_Å": -0.02}, {"state": "the path's start", "is": "a minimum", "energy_eV": -0.6, "lengths_Å": {"Si112–O116": 3.38, "H117–O98": 3.39, "H102–Cl114": 3.43, "O116–H117": 0.96, "O98–H102": 0.98, "Si112–Cl114": 2.04}}, {"state": "intermediate 1", "is": "a minimum", "energy_eV": -0.24, "lengths_Å": {"Si112–O116": 3.16, "H117–O98": 2.0, "H102–Cl114": 3.02, "O116–H117": 0.96, "O98–H102": 0.96, "Si112–Cl114": 2.06}}, {"state": "the saddle", "is": "a saddle", "energy_eV": -0.19, "lengths_Å": {"Si112–O116": 2.43, "H117–O98": 1.9, "H102–Cl114": 2.94, "O116–H117": 0.97, "O98–H102": 0.96, "Si112–Cl114": 2.09}, "angles_deg": {"H117–O116–Si112": 106, "Cl114–Si112–O116": 79, "O116–H117–O98": 170, "H102–O98–H117": 114, "O98–H102–Cl114": 107, "Si112–Cl114–H102": 105}, "imaginary_wavenumber_per_cm": 102, "stiff_vibrations_per_cm": [1662, 2241, 3621, 3700, 3826], "bonded_neighbours_Å": {"O98": "H102 0.96, Si74 1.63", "H102": "O98 0.96", "Si112": "H113 1.47, O105 1.63, Cl115 2.04, Cl114 2.09", "Cl114": "Si112 2.09", "O116": "H118 0.97, H117 0.97", "H117": "O116 0.97"}, "bader_charges_e": {"O98": -1.45, "H102": 0.62, "Si112": 3.07, "Cl114": -0.78, "O116": -1.21, "H117": 0.62}, "gap_eV": {"r²SCAN+rVV10": 5.72, "HSE06-D3(BJ)": 6.62}, "dipole_e_Å": -0.45}, {"state": "intermediate 2", "is": "a minimum", "energy_eV": -0.25, "lengths_Å": {"Si112–O116": 1.95, "H117–O98": 1.72, "H102–Cl114": 2.71, "O116–H117": 0.99, "O98–H102": 0.96, "Si112–Cl114": 2.16}}, {"state": "the path's end", "is": "a minimum", "energy_eV": -0.76, "lengths_Å": {"Si112–O116": 1.64, "H117–O98": 0.99, "H102–Cl114": 1.32, "O116–H117": 1.72, "O98–H102": 1.67, "Si112–Cl114": 4.12}, "stiff_vibrations_per_cm": [2342, 2377, 3278, 3471], "bonded_neighbours_Å": {"O98": "H117 0.99, Si74 1.63", "H102": "Cl114 1.32", "Si112": "H113 1.46, O105 1.61, O116 1.64, Cl115 2.05", "Cl114": "H102 1.32", "O116": "H118 0.98, Si112 1.64", "H117": "O98 0.99"}, "bader_charges_e": {"O98": -1.48, "H102": 0.41, "Si112": 3.15, "Cl114": -0.43, "O116": -1.47, "H117": 0.66}, "gap_eV": {"r²SCAN+rVV10": 6.6, "HSE06-D3(BJ)": 7.54}, "dipole_e_Å": -0.28}, {"state": "the surface after the step", "is": "a minimum", "lengths_Å": {"Si112–O116": 1.63, "H117–O98": 0.98, "O116–H117": 1.86}, "stiff_vibrations_per_cm": [2316, 3525, 3569], "bonded_neighbours_Å": {"O98": "H117 0.98, Si74 1.62", "Si112": "H113 1.46, O105 1.61, O116 1.63, Cl115 2.05", "O116": "H118 0.98, Si112 1.63", "H117": "O98 0.98"}, "bader_charges_e": {"O98": -1.49, "Si112": 3.15, "O116": -1.47, "H117": 0.64}, "gap_eV": {"r²SCAN+rVV10": 6.72, "HSE06-D3(BJ)": 7.71}, "band_edges_from_the_vacuum_eV": {"r²SCAN+rVV10": {"highest_filled": -8.29, "lowest_empty": -1.57}, "HSE06-D3(BJ)": {"highest_filled": -9.08, "lowest_empty": -1.36}}, "dipole_e_Å": -0.13}, {"state": "the leaving gas", "is": "a molecule of HCl", "lengths_Å": {"H102–Cl114": 1.28}, "stiff_vibrations_per_cm": [2969], "bonded_neighbours_Å": {"H102": "Cl114 1.28", "Cl114": "H102 1.28"}, "bader_charges_e": {"H102": 0.29, "Cl114": -0.29}, "homo_lumo_gap_eV": {"r²SCAN+rVV10": 7.77, "HSE06-D3(BJ)": 8.29}}]}, "structures": {"about": "Positions in Å of the reacting groups and the atoms that hold them, with the vacuum along +z. The slab is periodic in its plane, so two bonded atoms may be printed a cell apart. The minima and saddles are r²SCAN+rVV10's.", "the path's start": "Si74 1.21 10.61 12.38; O98 1.41 11.26 13.85; H102 1.91 10.69 14.47; O105 4.94 11.64 14.22; Si112 5.32 11.86 15.77; H113 6.37 12.88 15.93; Cl114 3.68 12.48 16.80; Cl115 6.02 10.11 16.53; O116 2.92 9.53 15.27; H117 2.67 8.98 16.02; H118 3.59 9.03 14.78", "the saddle": "Si74 1.17 10.58 12.35; O98 1.28 11.11 13.89; H102 1.13 12.03 14.12; O105 4.93 11.58 14.19; Si112 4.78 11.88 15.79; H113 5.61 13.07 16.01; Cl114 2.93 12.66 16.35; Cl115 5.68 10.52 17.01; O116 3.33 9.94 15.50; H117 2.58 10.24 14.96; H118 3.81 9.30 14.96", "the path's end": "Si74 1.24 10.53 12.40; O98 1.40 10.96 13.97; H102 0.98 11.95 15.25; O105 4.96 11.80 14.30; Si112 4.61 10.92 15.60; H113 4.10 11.78 16.67; Cl114 0.96 12.69 16.35; Cl115 6.32 9.97 16.20; O116 3.47 9.80 15.24; H117 2.09 10.46 14.45; H118 3.83 9.02 14.77"}, "run_times": ["search for the lowest product with the learned potential PET-MAD and D3(BJ), 2 runs (117 to 118 atoms): 464 to 503 s each on 16 vCPUs (AMD EPYC, Intel Xeon).", "first guesses at the step's saddles with the learned potential PET-MAD and D3(BJ), 2 runs (117 to 118 atoms): 396 to 496 s each on 16 vCPUs (AMD EPYC).", "relaxations with a learned potential, and not DFT, 3 runs (115 to 118 atoms): 39 to 45 s each on one shared H100.", "checks of the proposed structures with the learned potential PET-MAD and D3(BJ), 3 runs (117 to 118 atoms): 35 to 685 s each on 8 vCPUs (Intel Xeon).", "r²SCAN+rVV10 relaxation in our DFT code, with the learned potential PET-MAD choosing the steps, 16 runs (112 to 118 atoms): 25 to 148 s each on 16 vCPUs (AMD EPYC).", "r²SCAN+rVV10 single point in our DFT code, with a search for lower electronic states, 21 runs (112 to 118 atoms): 40 to 103 s each on 16 vCPUs (AMD EPYC, Intel Xeon).", "r²SCAN+rVV10 relaxation of a molecule in our DFT code, with the learned potential PET-MAD choosing the steps, 3 runs (2 to 5 atoms): 12 to 23 s each on 8 vCPUs (AMD EPYC).", "r²SCAN+rVV10 single point of a molecule in our DFT code, with a search for lower electronic states, 3 runs (2 to 5 atoms): 15 to 23 s each on 8 vCPUs (AMD EPYC).", "search for the step's paths with the learned potential PET-MAD and D3(BJ) (118 atoms): 7,144 s on 16 vCPUs (AMD EPYC).", "searches for saddles and their ends with a learned potential, and not DFT, 3 runs (118 atoms): 46 to 371 s each on one shared H100.", "turning groups about their bonds, with no energies: 3 s on 4 vCPUs (AMD EPYC).", "r²SCAN+rVV10 search for saddles and their ends in our DFT code, with the learned potential PET-MAD choosing the steps (118 atoms): 2,164 s on 16 vCPUs (AMD EPYC).", "rev-vdW-DF2 single point of a molecule in our DFT code, with a search for lower electronic states, 2 runs (2 to 3 atoms): 11 to 20 s each on 8 vCPUs (AMD EPYC).", "RPBE single point of a molecule in our DFT code, with a search for lower electronic states, 2 runs (2 to 3 atoms): 6 to 13 s each on 8 vCPUs (AMD EPYC).", "HSE06-D3(BJ) single point of a molecule in our DFT code, with a search for lower electronic states, 2 runs (2 to 3 atoms): 12 to 15 s each on 8 vCPUs (AMD EPYC).", "ωB97M-V single point of a molecule in our DFT code, with a search for lower electronic states, 2 runs (2 to 3 atoms): 34 to 49 s each on 8 vCPUs (AMD EPYC).", "rev-vdW-DF2 single point in our DFT code, with a search for lower electronic states (115 atoms): 43 s on 16 vCPUs (AMD EPYC).", "RPBE single point in our DFT code, with a search for lower electronic states (115 atoms): 31 s on 16 vCPUs (AMD EPYC).", "HSE06-D3(BJ) single point in our DFT code, with a search for lower electronic states (115 atoms): 12 s on one H200.", "ωB97M-V single point in our DFT code, with a search for lower electronic states (115 atoms): 27 s on one H200.", "rev-vdW-DF2 single points on 4 structures in our DFT code, with a search for lower electronic states (118 atoms): 215 s on 16 vCPUs (AMD EPYC).", "RPBE single points on 4 structures in our DFT code, with a search for lower electronic states (118 atoms): 110 s on 16 vCPUs (AMD EPYC).", "HSE06-D3(BJ) single points on 4 structures in our DFT code, with a search for lower electronic states (118 atoms): 48 s on one H200.", "ωB97M-V single points on 4 structures in our DFT code, with a search for lower electronic states (118 atoms): 110 s on one H200.", "r²SCAN+rVV10 force constants by finite differences in our DFT code, 5 runs (115 to 118 atoms): 434 to 676 s each on 16 vCPUs (AMD EPYC).", "r²SCAN+rVV10 force constants by finite differences in our DFT code, 2 runs (2 to 3 atoms): 30 to 35 s each on 8 vCPUs (AMD EPYC).", "single points of a molecule or a capped cluster in HSE06-D3(BJ), ωB97M-V, r²SCAN+rVV10, in a triple-zeta basis, in our DFT code, 7 runs (2 to 15 atoms): 4 to 10 s each on 8 vCPUs (AMD EPYC, Intel Xeon).", "CCSD(T) of a molecule or a capped cluster in a triple-zeta basis, with MP2 in a quadruple-zeta one, in our DFT code, 5 runs (12 to 15 atoms): 33 to 53 s each on 16 vCPUs (AMD EPYC).", "CCSD(T) of a molecule or a capped cluster in a triple-zeta basis, with MP2 in a quadruple-zeta one, in our DFT code, 2 runs (2 to 3 atoms): 3 to 4 s each on 8 vCPUs (AMD EPYC, Intel Xeon)."]}